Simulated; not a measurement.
{"formula": "Mg2ZnSeS2", "space_group": "Cmc2_1", "property": "infrared spectrum", "method": {"name": "r²SCAN, from the harmonic vibrations at Γ and the Born charges", "program": "dft", "known_error": "In our tests of r²SCAN on 200 measured infrared and Raman lines of 41 crystals, half of the frequencies were within 1.6% and nine in ten within 7%, soft ones worst, but no intensity was compared with a measurement."}, "notes": ["By symmetry, the optical modes are 8A2, seen in Raman spectra alone; and 9A1 + 7B1 + 9B2, seen in both Raman and infrared spectra.", "Only a few kinds of bond are examined in naming a mode's motion, so it may also stretch others.", "The lines are at their harmonic, transverse frequencies. Stability away from Γ wasn't calculated. Intensities are areas, averaged over directions and for a mole of the formula as it's written. A relative one has the largest as 100, and is null where symmetry forbids the line. Brackets give the direction of the field that is absorbed. Only the main shares of the kinetic energy are given.", "The remaining notes are on the crystal's structure and ground state.", "The gap in r²SCAN is typically 20 to 30% too narrow, by our tests."], "caution": "Some of these results are doubtful; see the notes after them.", "structure": {"cell": {"a": 11.991, "b": 6.971, "c": 6.532}, "sites": [["Mg", "8b", 0.1706, 0.1625, 0], ["Zn", "4a", 0, 0.3251, 0.4845], ["Se", "4a", 0, 0.3421, 0.8607], ["S", "8b", 0.163, 0.1692, 0.3759]], "relaxed_in": "r²SCAN", "starting_structure": "a calculated one from the Alexandria database"}, "values": {"infrared_active_lines": 25, "strongest_line_cm-1": 333, "its_intensity_km_per_mol": 438, "total_intensity_km_per_mol": 1949, "highest_polar_longitudinal_frequency_cm-1": 402, "lines": [{"frequency_cm-1": 70, "symmetry": "A2", "relative_intensity": null, "raman_active": true, "kinetic_energy": "Se 36%, Zn 26%, S 19%"}, {"frequency_cm-1": 70, "symmetry": "A1 (∥ c)", "relative_intensity": 0, "raman_active": true, "kinetic_energy": "Zn 37%, Se 33%, S 17%"}, {"frequency_cm-1": 100, "symmetry": "B2 (∥ b)", "relative_intensity": 0, "raman_active": true, "kinetic_energy": "Zn 55%, Se 34%"}, {"frequency_cm-1": 110, "symmetry": "A1 (∥ c)", "relative_intensity": 0, "raman_active": true, "kinetic_energy": "Zn 31%, S 29%, Mg 28%"}, {"frequency_cm-1": 112, "symmetry": "A2", "relative_intensity": null, "raman_active": true, "kinetic_energy": "Zn 42%, Se 33%"}, {"frequency_cm-1": 122, "symmetry": "B1 (∥ a)", "relative_intensity": 1, "raman_active": true, "kinetic_energy": "Zn 39%, Se 33%, Mg 17%"}, {"frequency_cm-1": 123, "symmetry": "B2 (∥ b)", "relative_intensity": 0, "raman_active": true, "kinetic_energy": "S 35%, Mg 32%, Zn 20%"}, {"frequency_cm-1": 142, "symmetry": "A2", "relative_intensity": null, "raman_active": true, "kinetic_energy": "Mg 48%, S 47%"}, {"frequency_cm-1": 152, "symmetry": "A1 (∥ c)", "relative_intensity": 0, "raman_active": true, "kinetic_energy": "Mg 38%, S 36%, Zn 24%"}, {"frequency_cm-1": 153, "symmetry": "B1 (∥ a)", "relative_intensity": 0, "raman_active": true, "kinetic_energy": "Mg 47%, S 45%"}, {"frequency_cm-1": 176, "symmetry": "A1 (∥ c)", "relative_intensity": 3, "raman_active": true, "kinetic_energy": "Se 52%, Zn 36%"}, {"frequency_cm-1": 192, "symmetry": "B2 (∥ b)", "relative_intensity": 0, "raman_active": true, "kinetic_energy": "Se 44%, Zn 40%"}, {"frequency_cm-1": 201, "symmetry": "B2 (∥ b)", "relative_intensity": 17, "raman_active": true, "kinetic_energy": "Se 54%, Zn 43%"}, {"frequency_cm-1": 205, "symmetry": "A1 (∥ c)", "relative_intensity": 21, "raman_active": true, "kinetic_energy": "Se 60%, Zn 36%"}, {"frequency_cm-1": 205, "symmetry": "B1 (∥ a)", "relative_intensity": 0, "raman_active": true, "kinetic_energy": "S 46%, Mg 22%, Se 21%"}, {"frequency_cm-1": 214, "symmetry": "A2", "relative_intensity": null, "raman_active": true, "kinetic_energy": "S 55%, Mg 29%"}, {"frequency_cm-1": 247, "symmetry": "B2 (∥ b)", "relative_intensity": 0, "raman_active": true, "kinetic_energy": "S 39%, Mg 34%, Se 21%"}, {"frequency_cm-1": 257, "symmetry": "B2 (∥ b)", "relative_intensity": 5, "raman_active": true, "kinetic_energy": "S 56%, Mg 32%"}, {"frequency_cm-1": 262, "symmetry": "A2", "relative_intensity": null, "raman_active": true, "kinetic_energy": "S 40%, Mg 28%, Zn 24%", "motion": "stretches Zn–S"}, {"frequency_cm-1": 271, "symmetry": "B1 (∥ a)", "relative_intensity": 41, "raman_active": true, "kinetic_energy": "Mg 47%, S 33%, Zn 15%", "motion": "stretches Zn–S"}, {"frequency_cm-1": 280, "symmetry": "A1 (∥ c)", "relative_intensity": 2, "raman_active": true, "kinetic_energy": "Mg 74%"}, {"frequency_cm-1": 291, "symmetry": "A1 (∥ c)", "relative_intensity": 24, "raman_active": true, "kinetic_energy": "S 75%, Mg 18%", "motion": "stretches Zn–S"}, {"frequency_cm-1": 297, "symmetry": "A2", "relative_intensity": null, "raman_active": true, "kinetic_energy": "Mg 55%, S 36%"}, {"frequency_cm-1": 305, "symmetry": "B1 (∥ a)", "relative_intensity": 6, "raman_active": true, "kinetic_energy": "S 52%, Mg 37%", "motion": "stretches Mg–S"}, {"frequency_cm-1": 312, "symmetry": "B2 (∥ b)", "relative_intensity": 37, "raman_active": true, "kinetic_energy": "Mg 50%, S 48%", "motion": "stretches Mg–S"}, {"frequency_cm-1": 329, "symmetry": "B1 (∥ a)", "relative_intensity": 100, "raman_active": true, "kinetic_energy": "Mg 63%, S 37%", "motion": "stretches Mg–S"}, {"frequency_cm-1": 333, "symmetry": "A1 (∥ c)", "relative_intensity": 100, "raman_active": true, "kinetic_energy": "Mg 52%, S 47%", "motion": "stretches Mg–S"}, {"frequency_cm-1": 333, "symmetry": "A2", "relative_intensity": null, "raman_active": true, "kinetic_energy": "Mg 55%, S 44%", "motion": "stretches Mg–S"}, {"frequency_cm-1": 334, "symmetry": "A2", "relative_intensity": null, "raman_active": true, "kinetic_energy": "Mg 53%, S 46%", "motion": "stretches Mg–S"}, {"frequency_cm-1": 335, "symmetry": "B1 (∥ a)", "relative_intensity": 0, "raman_active": true, "kinetic_energy": "S 52%, Mg 48%", "motion": "stretches Mg–S"}, {"frequency_cm-1": 336, "symmetry": "B2 (∥ b)", "relative_intensity": 21, "raman_active": true, "kinetic_energy": "Mg 63%, S 37%", "motion": "stretches Mg–S"}, {"frequency_cm-1": 341, "symmetry": "A1 (∥ c)", "relative_intensity": 0, "raman_active": true, "kinetic_energy": "S 51%, Mg 49%", "motion": "stretches Mg–S"}, {"frequency_cm-1": 344, "symmetry": "B2 (∥ b)", "relative_intensity": 65, "raman_active": true, "kinetic_energy": "Mg 54%, S 46%", "motion": "stretches Mg–S"}]}, "ground_state": {"method": "r²SCAN", "program": "dft", "energy_above_hull_meV_per_atom": 36, "magnetic_order": "none"}, "notes_on_the_results": {"notes": ["The second strongest line, at 329 cm⁻¹, is 100% as strong as the strongest, so a small error could make them change places.", "The Born charges, as means over directions and each element's atoms, are 1.94 for Mg, 1.97 for Zn, −1.81 for Se and −2.01 for S."]}, "run_times": {"this_property": ["r²SCAN DFPT Γ-point phonons, permittivity and Born charges with their ground state (12 atoms, 36 k-points, further k-points of its own for the field's response): 39 s on 16 vCPUs (AMD EPYC)."]}}